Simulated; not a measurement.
{"formula": "Nb6MnIn", "space_group": "Pm-3", "property": "magnetic ground state among collinear orders", "method": {"name": "r²SCAN", "program": "dft", "known_error": "On metals of V to Ni other than oxides and halides in our tests, it told rightly whether a magnet has a net moment or is an antiferromagnet in 82 of 96, made strong magnets' net moments 14% too large on average, and gave moments to 13 of 22 that have no magnetic order. Its competing phases and elements may have used any of our builds. Put on one zero, their energies agreed within 0.13 meV per atom in nine of ten, but about one magnetic run in fifty ended in another state."}, "notes": ["The moments are spins alone, and a site's is that within a sphere whose radius is about 0.4 of its atom's shortest bond.", "The polarisation is averaged over about 0.1 eV.", "Moments that are too large can reverse the polarisation's sign, as they do in iron.", "In our tests r²SCAN made most magnetic metals' net moments too large, a few by over half. A weak moment can be several times too large, and even a large one may not be real."], "caution": "Some of these results are doubtful; see the notes after them.", "structure": {"cell": {"a": 5.238}, "sites": [["Nb", "6f", 0.2419, 0, 0.5], ["Mn", "1a", 0, 0, 0], ["In", "1b", 0.5, 0.5, 0.5]], "relaxed_in": "r²SCAN", "starting_structure": "a calculated one from the Alexandria database"}, "values": {"magnetic_order": "ferrimagnetic", "kind_of_order_is_decided_in_this_method": true, "net_moment_μB_per_formula_unit": 0.46, "magnetisation_T": 0.038, "site_moments_μB": {"Nb": -0.27, "Mn": 3.38}, "spin_polarisation_at_fermi_level_percent": 24, "list_of_orders": [{"order": "parallel spins on Mn", "energy_meV_per_magnetic_atom": 0}, {"order": "spins opposed in 1/6 of the Mn–Mn pairs at 5.24 Å", "energy_meV_per_magnetic_atom": 79}, {"order": "spins opposed in 1/3 of the Mn–Mn pairs at 5.24 Å", "energy_meV_per_magnetic_atom": 133}, {"order": "spins opposed in all of the Mn–Mn pairs at 5.24 Å", "energy_meV_per_magnetic_atom": 164}]}, "ground_state": {"method": "r²SCAN", "program": "dft", "energy_above_hull_meV_per_atom": 9}, "notes_on_the_results": {"notes": ["By their coarse meshes of k-points, the list's energies can be several meV off.", "The sites' moments are largely cancelled by an opposed spin that is spread over the other atoms and between them.", "This is the lowest state found from five collinear starts. The list's distances and energies, per Mn, are from rougher runs with fewer k-points, on the structure relaxed from parallel spins. With the two compared states relaxed and with the full k-points, the best other state of short period whose large spins aren't parallel (spins opposed in 1/3 of the pairs at 5.24 Å) lies 122 meV per Mn higher. An order that turns over less often, as with two layers up and two down, or unevenly, as with one spin in four, lies closer to parallel spins, at +71 meV per Mn with the full k-points, but isn't counted as the best other state. The list leaves out further states, from +168 up."]}}